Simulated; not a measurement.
{"formula": "InAlP2", "space_group": "P-4m2", "property": "a dopant's or impurity's charge states, levels and formation energy", "of": {"defect": "Ni on Al's site"}, "series": ["Guests on Al's site in InAlP2 (P-4m2)", "Ni on Al's site in different crystals"], "results": {"r²SCAN": {"method": {"name": "r²SCAN supercell at one k-point, searched from several starting structures in PBEsol, corrected for its size, and set against HSE06's band edges, with the energies of the states that are stable or nearly so from a larger supercell of 96 atoms", "program": "VASP 6.6.1 for the supercells and the alignment of the band edges, and our DFT code for the host's permittivities, gap in HSE06 and competing phases, with our own scripts for the search, the relaxations and the size correction", "known_error": "As it's run here, against 45 measured levels of 3d metals on a site (19 in Si or Ge), this method was 0.21 eV off on average, or 17% of the gap (101% at worst), and mostly too high, where guessing mid-gap is 24% off. Any that it didn't find in the gap (8) count as at its edge. That missed our pass mark, since it often mistook the change from one guest to another. As it's run here, 30 levels of 3d metals were 0.19 eV from measured ones on average, or 22% of their mean depth, and mostly too high. Any that it didn't find in the gap (1) count as at its edge. The tests of the method as it's run here weren't blind: the calculation, and our rules for which values count, were refined after results on those cases had been seen, though nothing was fitted to them. With earlier builds and no larger supercell, a blind test passed our mark on 28 levels of Ti to Cu, nearly all in tetrahedral semiconductors, whose depths were 0.18 eV from measured ones on average (21% of the mean depth), though both in gaps of over 3.5 eV were 0.8 eV too high. Formation energies were checked only for 8 interstitial 3d metals in Si, and were 0.43 eV (16%) from measured ones on average, and mostly too low.", "formation_energies": "They are VASP's, all lowered by 0.03 eV, which is our DFT code's difference from it on single points at a charge of −1, each with its own elements. That is because VASP's PAW files here are lighter."}, "values": {"host_band_gap_in_HSE06_eV": 2.27, "stable_charges": [1, 0, -1, -2], "transition_levels": [{"charges": "+1/0", "above_valence_band_eV": 0.2, "below_conduction_band_eV": 2.06}, {"charges": "0/-1", "above_valence_band_eV": 0.7, "below_conduction_band_eV": 1.56}, {"charges": "-1/-2", "above_valence_band_eV": 1.75, "below_conduction_band_eV": 0.52}], "formation_energy_with_fermi_level_at_valence_band_top_eV": {"+3": 2.33, "+2": 1.84, "+1": 1.66, "0": 1.86, "-1": 2.57, "-2": 4.31, "-3": 6.81}, "formation_energy_with_fermi_level_in_mid_gap_eV": 1.43, "growth_for_these_energies": {"favours_the_defect": "most", "chemical_potentials_from_elements_at_0_K_eV": {"Ni": -0.66, "Al": -1.19}, "in_equilibrium_with": ["the phases into which the crystal would decompose, in its place", "solid NiP₂ from the Materials Project", "solid Ni₅P₄ from the Materials Project", "solid AlP from the Materials Project"]}, "unpaired_electrons": {"+1": null, "0": 3, "-1": 2, "-2": 1}}, "bader_charges": {"method": "Bader's partition of r²SCAN's density in our DFT code, on VASP's structures and spins, in units of e. They are usually much smaller than formal charges.", "by_the_cell's_charge": {"+1": {"guest": 0.37, "atom_that_it_replaces": 2.2, "nearest_neighbours": [{"element": "P", "count": 4, "mean_charge": -1.05, "in_the_perfect_crystal": -1.58}]}, "0": {"guest": 0.47, "atom_that_it_replaces": 2.2, "nearest_neighbours": [{"element": "P", "count": 4, "mean_charge": -1.15, "in_the_perfect_crystal": -1.58}]}, "−1": {"guest": 0.5, "atom_that_it_replaces": 2.2, "nearest_neighbours": [{"element": "P", "count": 4, "mean_charge": -1.23, "in_the_perfect_crystal": -1.58}]}, "−2": {"guest": 0.29, "atom_that_it_replaces": 2.2, "nearest_neighbours": [{"element": "P", "count": 4, "mean_charge": -1.25, "in_the_perfect_crystal": -1.58}]}}}, "second_code": {"method": "Our DFT code repeated the stable states in r²SCAN as single points on VASP's structures and spins, with its own PAW files and its own energies of the elements. It then searched each for a lower electronic state, with the spin free and the atoms held. The structures, the band edges, any change in a larger supercell and any hydrogen-like estimate are taken from the first calculation, so those aren't checked.", "levels_above_valence_band": {"(+1/0)": {"VASP_eV": 0.2, "dft_eV": 0.19, "difference_as_percent_of_the_gap": -0.5}, "(0/−1)": {"VASP_eV": 0.7, "dft_eV": 0.69, "difference_as_percent_of_the_gap": -0.5}, "(−1/−2)": {"VASP_eV": 1.75, "dft_eV": 1.76, "difference_as_percent_of_the_gap": 0.7}}, "formation_energy_from_the_elements_in_mid_gap": {"VASP_eV": 2.0, "dft_eV": 1.96, "difference_as_percent": -1.7}, "search_by_charge": {"+1": "It found no state more than 0.05 eV lower.", "0": "It found no state more than 0.05 eV lower.", "−1": "It found no state more than 0.05 eV lower.", "−2": "It found no state more than 0.05 eV lower."}}}, "HSE06": {"method": {"name": "HSE06 supercell at one k-point, with the atoms relaxed from where r²SCAN left them after a search in PBEsol, and also from where the other hybrid did, and corrected for its size, with r²SCAN's changes of energy in a larger supercell of 96 atoms", "program": "Our DFT code, after the semilocal runs in VASP 6.6.1, with our own scripts for the search, the relaxations and the size correction", "known_error": "As it's run here, against 45 measured levels of 3d metals on a site (19 in Si or Ge), this method was 0.18 eV off on average, or 16% of the gap (101% at worst), where guessing mid-gap is 24% off. Any that it didn't find in the gap (7) count as at its edge. That missed our pass mark, since it often mistook the change from one guest to another. As it's run here, 30 levels of 3d metals were 0.18 eV from measured ones on average, or 21% of their mean depth. Any that it didn't find in the gap (5) count as at its edge. The tests of the method as it's run here weren't blind: the calculation, and our rules for which values count, were refined after results on those cases had been seen, though nothing was fitted to them."}, "values": {"host_band_gap_eV": 2.27, "stable_charges": [0, -1, -2], "transition_levels": [{"charges": "0/-1", "above_valence_band_eV": 0.27, "below_conduction_band_eV": 1.99}, {"charges": "-1/-2", "above_valence_band_eV": 1.77, "below_conduction_band_eV": 0.49}], "capture_of_a_carrier": {"charge_before": -2, "captures": "hole", "zero_phonon_line_eV": 1.77, "relaxation_energy_eV": 0.18, "mean_phonon_energy_meV": 28, "huang_rhys_factor": 6.4, "classical_barrier_to_nonradiative_capture_eV": 3.49, "emission_peak_if_radiative_eV": 1.59, "emission_width_at_300_K_eV": 0.24}}}, "DD-RSH-CAM": {"method": {"name": "DD-RSH-CAM supercell at one k-point, with the atoms relaxed from where r²SCAN left them after a search in PBEsol, and also from where the other hybrid did, and corrected for its size, with r²SCAN's changes of energy in a larger supercell of 96 atoms", "program": "Our DFT code, after the semilocal runs in VASP 6.6.1, with our own scripts for the search, the relaxations and the size correction", "known_error": "As it's run here, against 42 measured levels of 3d metals on a site (19 in Si or Ge), this method was 0.23 eV off on average, or 19% of the gap (89% at worst), where guessing mid-gap is 24% off. Any that it didn't find in the gap (7) count as at its edge. That missed our pass mark, since it often mistook the change from one guest to another. It gave no value for 3 more. As it's run here, 27 levels of 3d metals were 0.44 eV from measured ones on average, or 51% of their mean depth. We count that as a miss. Any that it didn't find in the gap (7) count as at its edge. It gave no value for 3 more, which may be the harder ones. The tests of the method as it's run here weren't blind: the calculation, and our rules for which values count, were refined after results on those cases had been seen, though nothing was fitted to them."}, "values": {"host_band_gap_eV": 2.38, "stable_charges": [0, -1], "transition_levels": [{"charges": "0/-1", "above_valence_band_eV": 0.12, "below_conduction_band_eV": 2.25}]}}}, "formation_energy_from_the_elements_in_mid_gap": {"about": "The guest comes from its element at 0 K, and any atom that it replaces returns to its own, so no compound limits their chemical potentials. The Fermi level is in the middle of HSE06's gap, and each method has its own lowest charge there. The elements have r²SCAN's structures and magnetic orders in each method, but for weak moments and moves worth under 0.05 eV, and any change that r²SCAN found in a larger supercell is added in each. Unless it's noted otherwise, the r²SCAN and rev-vdW-DF2 values are VASP's, shifted by our DFT code's difference from it on single points in r²SCAN. The HSE06 value comes from the same code and supercells as its levels, with no dispersion forces. The rev-vdW-DF2 value comes from single points in VASP on r²SCAN's structures and spins, at each charge within 0.5 eV of the lowest in r²SCAN. HSE06's and rev-vdW-DF2's formation energies haven't been checked against measurements. HSE06's value rests on elemental Ni, and a hybrid is poorly suited to a magnetic metal.", "r²SCAN": {"program": "VASP, shifted towards our DFT code", "charge": -1, "energy_eV": 1.96}, "HSE06": {"program": "our DFT code", "charge": -1, "energy_eV": 1.48, "by_charge_with_fermi_level_at_valence_band_top_eV": {"0": 2.34, "−1": 2.61, "−2": 4.38}}, "rev-vdW-DF2": {"program": "VASP, shifted towards our DFT code", "charge": -1, "energy_eV": 2.05}, "agreement": {"on_the_sign": "they agree", "spread_eV": 0.57, "spread_as_percent_of_the_mean_size": 31}}, "explaining_quantities": {"about": "These are for the first supercell, and the charges that came out stable, except those whose energy is only an estimate. Each functional relaxes from the last one's structure, and stops once it's predicted to gain under 8 meV more (16 in r²SCAN, after its first step), so distances may be a few hundredths of an Å off its own minimum, or still the last one's. One k-point can split bonds that should be equal, by as much as 6% for a soft centre in a narrow gap, and so a splitting of that size doesn't show a real distortion. A guest's move off its site may be false too. Orbitals are Kohn–Sham ones at the supercell's one k-point, which misses the band edges, and count from that functional's own valence-band top with no correction for the cell's charge, so they aren't transition levels. The nearest atoms needn't all be bonded.", "host_band_edges_on_r²SCAN's_structure_with_the_mean_potentials_aligned": {"r²SCAN": {"valence_band_top_eV": 0.0, "conduction_band_bottom_eV": 1.92}, "HSE06": {"valence_band_top_eV": -0.27, "conduction_band_bottom_eV": 2.0}}, "host_static_permittivity_in_r²SCAN_principal_values": [10.9, 10.9, 11.0], "r²SCAN": {"moments_and_shares": "within VASP's atomic spheres", "nearest_atoms_of_the_replaced_atom_Å": {"P": [2.39, 2.39, 2.39, 2.39]}, "by_charge": {"+1": {"is_settled": false, "nearest_atoms_Å": {"P": [2.23, 2.24, 2.24, 2.25]}, "guest_off_its_site_Å": 0.01, "largest_move_of_a_host_atom_Å": 0.2, "the_cell's_moment_μB": 2, "moment_on_the_guest_μB": 0.79, "highest_filled_orbital": {"eV": -0.13, "percent_on_the_guest": 20}, "lowest_empty_orbital": {"eV": 0.07, "percent_on_the_guest": 36}}, "0": {"nearest_atoms_Å": {"P": [2.27, 2.27, 2.27, 2.27]}, "guest_off_its_site_Å": 0.01, "largest_move_of_a_host_atom_Å": 0.13, "the_cell's_moment_μB": 3, "moment_on_the_guest_μB": 1.28, "highest_filled_orbital": {"eV": -0.11, "percent_on_the_guest": 19}, "lowest_empty_orbital": {"eV": 0.54, "percent_on_the_guest": 59}}, "-1": {"nearest_atoms_Å": {"P": [2.3, 2.3, 2.34, 2.34]}, "guest_off_its_site_Å": 0.15, "largest_move_of_a_host_atom_Å": 0.13, "the_cell's_moment_μB": 2, "moment_on_the_guest_μB": 1.22, "highest_filled_orbital": {"eV": 0.2, "percent_on_the_guest": 48}, "lowest_empty_orbital": {"eV": 1.13, "percent_on_the_guest": 76}}, "-2": {"nearest_atoms_Å": {"P": [2.25, 2.26, 2.26, 2.27]}, "guest_off_its_site_Å": 0.0, "largest_move_of_a_host_atom_Å": 0.16, "the_cell's_moment_μB": 1, "moment_on_the_guest_μB": 0.7, "highest_filled_orbital": {"eV": 1.04, "percent_on_the_guest": 72}, "lowest_empty_orbital": {"eV": 1.71, "percent_on_the_guest": 73}}}}, "HSE06": {"moments_and_shares": "Hirshfeld's and Voronoi's, in our DFT code", "nearest_atoms_of_the_replaced_atom_Å": {"P": [2.39, 2.39, 2.39, 2.39]}, "by_charge": {"0": {"nearest_atoms_Å": {"P": [2.3, 2.3, 2.3, 2.3]}, "guest_off_its_site_Å": 0.02, "largest_move_of_a_host_atom_Å": 0.1, "the_cell's_moment_μB": 3, "moment_on_the_guest_μB": 1.54, "highest_filled_orbital": {"eV": -0.27, "percent_on_the_guest": 5}, "lowest_empty_orbital": {"eV": 0.88, "percent_on_the_guest": 36}}, "-1": {"nearest_atoms_Å": {"P": [2.34, 2.35, 2.38, 2.38]}, "guest_off_its_site_Å": 0.14, "largest_move_of_a_host_atom_Å": 0.09, "the_cell's_moment_μB": 2, "moment_on_the_guest_μB": 1.52, "highest_filled_orbital": {"eV": -0.13, "percent_on_the_guest": 10}, "lowest_empty_orbital": {"eV": 2.12, "percent_on_the_guest": 59}}, "-2": {"nearest_atoms_Å": {"P": [2.33, 2.33, 2.33, 2.33]}, "guest_off_its_site_Å": 0.01, "largest_move_of_a_host_atom_Å": 0.1, "the_cell's_moment_μB": 1, "moment_on_the_guest_μB": 0.89, "highest_filled_orbital": {"eV": 0.7, "percent_on_the_guest": 43}, "lowest_empty_orbital": {"eV": 2.64, "percent_on_the_guest": 2}}}}, "DD-RSH-CAM": {"moments_and_shares": "Hirshfeld's and Voronoi's, in our DFT code", "nearest_atoms_of_the_replaced_atom_Å": {"P": [2.39, 2.39, 2.39, 2.39]}, "by_charge": {"0": {"nearest_atoms_Å": {"P": [2.41, 2.41, 2.42, 2.43]}, "guest_off_its_site_Å": 0.09, "largest_move_of_a_host_atom_Å": 0.1, "the_cell's_moment_μB": 3, "moment_on_the_guest_μB": 1.89, "highest_filled_orbital": {"eV": -0.35, "percent_on_the_guest": 0}, "lowest_empty_orbital": {"eV": 0.34, "percent_on_the_guest": 5}}, "-1": {"nearest_atoms_Å": {"P": [2.41, 2.42, 2.44, 2.44]}, "guest_off_its_site_Å": 0.11, "largest_move_of_a_host_atom_Å": 0.1, "the_cell's_moment_μB": 2, "moment_on_the_guest_μB": 1.85, "highest_filled_orbital": {"eV": -0.22, "percent_on_the_guest": 3}, "lowest_empty_orbital": {"eV": 2.73, "percent_on_the_guest": 2}}}}}, "structure": {"host": {"relaxed_in": "r²SCAN", "relaxed_by": "our DFT code", "cell": {"a": 4.016, "c": 5.694}, "sites": [["In", "1a", 0, 0, 0], ["Al", "1c", 0.5, 0.5, 0.5], ["P", "2g", 0, 0.5, 0.2724]], "starting_structure": "a calculated one, made by putting other elements into a structure from the Materials Project or the Crystallography Open Database and relaxing it with the learned potential PET-OMat"}, "defect_in_r²SCAN": {"supercell_vectors_Å": [[-4.016, -8.033, -5.694], [4.016, -8.033, 5.694], [-8.033, 4.016, 5.694]], "the_16_nearest_atoms_from_the_guest_by_charge_Å": {"+1, not settled": [["P", 1.93, -0.01, -1.12], ["P", -1.93, 0.0, -1.13], ["P", -0.02, -1.94, 1.12], ["P", -0.02, 1.94, 1.14], ["In", 1.99, 1.98, 2.78], ["In", 1.99, -1.99, 2.77], ["In", 2.01, -1.99, -2.76], ["In", 2.0, 2.0, -2.77], ["In", -1.98, -1.99, -2.8], ["In", -1.98, 2.0, -2.8], ["In", -1.99, 1.99, 2.81], ["In", -2.0, -2.0, 2.79], ["Al", -4.03, 0.0, 0.05], ["Al", 4.05, -0.02, 0.02], ["Al", 0.0, 4.05, -0.02], ["Al", 0.0, -4.06, -0.04]], "0": [["P", 1.92, 0.0, -1.21], ["P", -1.92, 0.01, -1.22], ["P", -0.01, -1.93, 1.2], ["P", 0.0, 1.93, 1.2], ["In", 1.99, -2.0, 2.8], ["In", 1.99, 2.0, 2.8], ["In", -1.98, 2.0, 2.82], ["In", -1.99, -2.0, 2.81], ["In", -1.98, -1.98, -2.83], ["Al", -3.98, 0.01, 0.01], ["In", 2.0, 1.99, -2.81], ["In", 2.01, -1.98, -2.81], ["In", -1.99, 1.99, -2.83], ["Al", 4.0, -0.01, 0.0], ["Al", 0.0, -4.0, -0.02], ["Al", 0.01, 4.01, -0.02]], "-1": [["P", 2.04, 0.01, -1.06], ["P", -2.03, 0.01, -1.08], ["P", 0.01, -1.91, 1.35], ["P", 0.0, 1.91, 1.35], ["In", 2.04, -1.96, -2.65], ["In", -2.02, -1.97, -2.66], ["In", -2.02, 1.98, -2.66], ["In", 2.03, 1.97, -2.65], ["Al", 0.01, -3.98, 0.16], ["Al", -0.01, 3.98, 0.17], ["Al", -4.05, 0.0, 0.13], ["In", -1.95, -2.0, 2.94], ["In", -1.96, 2.0, 2.94], ["In", 1.97, 2.01, 2.94], ["Al", 4.07, 0.0, 0.13], ["In", 1.97, -2.01, 2.94]], "-2": [["P", 1.93, 0.0, -1.15], ["P", -1.94, 0.01, -1.16], ["P", 0.0, -1.94, 1.16], ["P", -0.01, 1.95, 1.16], ["In", 2.01, 1.94, -2.75], ["In", -2.02, -1.93, -2.75], ["In", 2.02, -1.94, -2.75], ["In", 1.93, 2.02, 2.76], ["In", -1.94, -2.01, 2.77], ["In", 1.94, -2.02, 2.77], ["In", -2.02, 1.95, -2.76], ["In", -1.95, 2.02, 2.77], ["Al", -4.0, 0.01, -0.03], ["Al", 4.01, -0.01, -0.04], ["Al", 0.0, -4.01, 0.04], ["Al", -0.02, 4.01, 0.04]]}}}, "notes": {"on all the methods": ["Charges from +3 to −3 were calculated, in a supercell of 48 atoms whose images lie 10.6 Å apart. There, at one mean-value k-point, away from Γ, VASP relaxed 65 defect structures with PBEsol, and then, with r²SCAN, the best at each charge that the defect held. A relaxation stops, often at its first step in the second functional, once it is predicted to gain under 4 meV more in the first or 8 meV in the second (16 after its first step), and that gain is counted. One that runs out of steps may have up to 50 meV left. The size correction (after Kumagai and Oba) uses a static permittivity of 10.9 to 11.0 by axis. Of the structures in PBEsol, 32 began from random distortions, at charges of +2, +1, 0, −1, −2 and −3. Where PBEsol left other forms near the best there, the lowest few were relaxed in r²SCAN too. That stage found no clearly lower state that is counted.", "Only the nearest neighbours are listed, so longer bonds may be left out.", "Every value leaves out spin–orbit coupling, which in r²SCAN narrows the host's gap by 0.05 eV (3%).", "The host was relaxed with its symmetry kept. On a coarser k-mesh that both codes took, VASP's gap with the supercell's PAW files differs from our DFT code's in HSE06 by +0.003 eV (+0.1%), and in DD-RSH-CAM by +0.011 eV (+0.5%).", "DD-RSH-CAM's share of exact exchange comes from the electronic permittivity in r²SCAN, and wasn't made self-consistent. Fitted to the screening in the random-phase approximation on r²SCAN's bands, its inverse range is 1.22 Å⁻¹.", "The search can still miss a lower structure. In 91 settled defects of a random sample, twelve further random starting structures at each charge that they held lowered the least energy at some Fermi level by over 0.1 eV in 11, in r²SCAN's first supercell. The median of those falls was 0.4 eV (17% of the gap), and the largest 1.9 eV. Counting unstable charges too, 27 of 424 states fell by over 0.1 eV. This record's values include no such further random structures.", "To scale any error here, 0.1 eV is 4.4% of this crystal's gap in HSE06. The tests and other runs of ours that the methods' notes cite mostly used earlier builds of the programs."], "on r²SCAN": ["Aligned by the mean electrostatic potential, HSE06's valence-band top lies 0.27 eV below r²SCAN's, and its conduction-band bottom 0.08 eV above r²SCAN's, whose gap is 1.92 eV with the supercell's settings. Unless it is said below, a deep level stays put while those edges move, so its depth changes by that edge's shift.", "With r²SCAN, VASP also relaxed the states that are stable or nearly so in a larger supercell, of 96 atoms whose images lie 13.9 Å apart, and corrected them likewise. That changed their energies by −0.15 eV at +1, 0.00 eV at 0, −0.05 eV at −1, −0.15 eV at −2 and −0.22 eV at −3. One more state was run in that cell, but at a charge of +2, a carrier that was held in the first cell didn't stay localised there by our test, which can be too strict, so its energy is less sure. The results include those changes, while the structures and the relaxation that follows a capture are the first cell's. Any other charge takes the change of the nearest one that was repeated. Counting from the valence-band top, the first cell alone gave (+1/0) at 0.05 eV; (0/−1) at 0.76 eV; (−1/−2) at 1.84 eV. A still larger cell might move (+1/0) by up to as much again, either way.", "At a charge of −1, with two unpaired electrons and 77% of the atoms' spin on one Ni, it has 4 P at 2.30 to 2.34 Å, where Al had 4 P at 2.39 Å. At a charge of −2, with one unpaired electron and 83% of the atoms' spin on one Ni, it has 4 P at 2.26 Å, where Al had 4 P at 2.39 Å. At a charge of 0, with three unpaired electrons and 60% of the atoms' spin on one Ni, it has 4 P at 2.27 Å, where Al had 4 P at 2.39 Å. At a charge of +1, with two unpaired electrons and 56% of the atoms' spin on one Ni, it has 4 P at 2.24 Å, where Al had 4 P at 2.39 Å.", "These energies put the crystal 14 meV per atom above its competing phases of other formulas, which is within the functional's error, so it is taken as level with them, which narrows the chemical potentials' range or fixes them.", "Of that relaxation, 0.05 eV is the correction for the cell's size, mostly for the ions' polarisation beyond it. The motion and its forces are only those within the cell. By the forces that set off that motion, the phonons' mean energy is 32 meV, and so the Huang–Rhys factor is 7.4. That makes the band 0.21 eV wide at half its height in the cold, and 0.28 eV at 300 K. The two states' parabolas cross 1.9 eV up, which is the classical barrier to capture without light. Any error in HSE06's gap passes into these energies. Stiff modes rule the phonons' mean energy, so the Huang–Rhys factor is a lower bound. This isn't the light of a transition within Ni's own d or f shells, which wasn't calculated. In our tests of an earlier version of this method in GaN, emission peaks were 0.15 to 0.9 eV too low, or 4 to 26% of its gap.", "Where Ni has a partly filled d or f shell, its levels are less sure, since r²SCAN misplaces such a shell. The spin isn't settled, since in the first supercell, with no unpaired electrons the charge of +1 lies only about 0.09 eV higher than with two.", "With the Fermi level less than 0.11 eV below the conduction-band bottom its energy is below zero, so it would form until it had pushed the Fermi level back.", "At a charge of +3 and +2, where it isn't stable, the last carriers may be the band's own, which only so small a cell holds near the defect. The size correction reaches 1.6 eV in the first supercell, so the energy at a charge of −3 is less sure. The level (+1/0) lies inside r²SCAN's own valence band, and would leave the gap if it moved with that edge to HSE06's.", "The chemical potentials rest on energies at 0 K in r²SCAN, by our DFT code, of the elements, the host and any competing phases, each relaxed within its symmetry and searched for lower magnetic states in small cells. Those phases were picked from lists of known and predicted crystals by earlier calculations and learned potentials' estimates, so one may have been missed. Unmeasured cells that seem to be only the host with a little of the guest weren't counted."], "on HSE06": ["Our DFT code then relaxed the perfect cell and eleven of the defect's structures in HSE06, on the same lattice. The perfect cell's atoms hardly moved. The valence-band top and the gap of 2.27 eV are HSE06's by our DFT code for the crystal's own cell, whose atoms were relaxed likewise, but on a k-mesh and with its symmetry kept. That hardly changed the gap.", "At each structure's end our DFT code searched for a lower electronic state, with the net spin free. The atoms were held in that search, so it can miss a state that is lower only once they have moved. For the states that count it found none more than 0.03 eV lower.", "At a charge of 0 the defect was also relaxed from the structure and spin that it has in DD-RSH-CAM, which gave no clearly lower state that it holds tightly.", "With r²SCAN, VASP also relaxed the states that are stable or nearly so in a larger supercell, of 96 atoms whose images lie 13.9 Å apart, and corrected them likewise. That changed their energies by −0.15 eV at +1, 0.00 eV at 0, −0.05 eV at −1, −0.15 eV at −2 and −0.22 eV at −3. One more state was run in that cell, but at a charge of +2, a carrier that was held in the first cell didn't stay localised there by our test, which can be too strict, so its energy is less sure. HSE06 wasn't run in that cell, and its energies at those charges are given the same changes. A still larger cell might move a level by up to as much again, either way. Any other charge takes the change of the nearest one that was repeated.", "As the Fermi level rises through the gap, the defect's charge goes from 0 to −1, then −2. (0/−1) lies 0.27 eV above the valence-band top and 1.99 eV below the conduction-band bottom. (−1/−2) lies 1.77 eV above the valence-band top and 0.49 eV below the conduction-band bottom. No positive state was found to be stable in the gap (though the crossing (+1/0) lies only 0.10 eV inside the valence band).", "Counting from the valence-band top, the study from r²SCAN's energies, in the same gap, has (+1/0) at 0.20 eV; (0/−1) at 0.70 eV; (−1/−2) at 1.75 eV.", "At a charge of −1, with two unpaired electrons and 76% of the atoms' spin on one Ni, it has 4 P at 2.34 to 2.38 Å, where Al had 4 P at 2.39 Å. At a charge of 0, with three unpaired electrons and 51% of the atoms' spin on one Ni, it has 4 P at 2.30 Å, where Al had 4 P at 2.39 Å. At a charge of −2, with one unpaired electron and 89% of the atoms' spin on one Ni, it has 4 P at 2.33 Å, where Al had 4 P at 2.39 Å.", "The defect's own relaxation in HSE06 gained 0.01 eV at +3, 0.01 eV at +2, 0.08 eV at +1, 0.04 eV at 0, 0.03 eV at −1, 0.09 eV at −2 and 0.01 eV at −3.", "At a charge of −2 the defect can capture a hole from the valence-band top, which frees 1.77 eV. The atoms then move, by 1.8 amu^½ Å in mass-weighted distance, and give 0.18 eV to phonons, so the emission peaks at 1.59 eV. Of that relaxation, 0.06 eV is the correction for the cell's size, mostly for the ions' polarisation beyond it. The motion and its forces are only those within the cell. By the forces that set off that motion, the phonons' mean energy is 28 meV, and so the Huang–Rhys factor is 6.4. That makes the band 0.17 eV wide at half its height in the cold, and 0.24 eV at 300 K. The two states' parabolas cross 3.5 eV up, which is the classical barrier to capture without light. Any error in HSE06's gap passes into these energies. Stiff modes rule the phonons' mean energy, so the Huang–Rhys factor is a lower bound. This isn't the light of a transition within Ni's own d or f shells, which wasn't calculated. This hybrid's light, as it's calculated here, wasn't checked against measurement.", "Where Ni has a partly filled d or f shell, its levels are less sure, since its starting structures and spins come from semilocal functionals, and a hybrid too can misplace such a shell."], "on DD-RSH-CAM": ["Our DFT code then relaxed the perfect cell and twelve of the defect's structures in DD-RSH-CAM, on the same lattice. The perfect cell's atoms moved by up to 0.01 Å, which gained 0.00 eV, and the defect's structures were given the same moves beforehand. The valence-band top and the gap of 2.38 eV are DD-RSH-CAM's by our DFT code for the crystal's own cell, whose atoms were relaxed likewise, but on a k-mesh and with its symmetry kept. That hardly changed the gap. DD-RSH-CAM's share of exact exchange falls from 100% at short range to 12% at long range, which is the inverse of the crystal's electronic permittivity, and is half way between at 0.4 Å.", "At each structure's end our DFT code searched for a lower electronic state, with the net spin free. The atoms were held in that search, so it can miss a state that is lower only once they have moved. At a charge of +3 the state that counts is that search's, with opposed moments and no net spin, and lies 1.92 eV below the state with no net spin from which the search began, which is part of its gain on relaxing. At a charge of −3 that search didn't finish.", "At a charge of +1 the defect was also relaxed from the structure and spin that it has in HSE06, which gave no clearly lower state that it holds tightly. At a charge of 0 the defect was also relaxed from the structure and spin that it has in HSE06, which gave no clearly lower state that it holds tightly.", "With r²SCAN, VASP also relaxed the states that are stable or nearly so in a larger supercell, of 96 atoms whose images lie 13.9 Å apart, and corrected them likewise. That changed their energies by −0.15 eV at +1, 0.00 eV at 0, −0.05 eV at −1, −0.15 eV at −2 and −0.22 eV at −3. One more state was run in that cell, but at a charge of +2, a carrier that was held in the first cell didn't stay localised there by our test, which can be too strict, so its energy is less sure. DD-RSH-CAM wasn't run in that cell, and its energies at those charges are given the same changes. A still larger cell might move a level by up to as much again, either way. Any other charge takes the change of the nearest one that was repeated.", "As the Fermi level rises through the gap, the defect's charge goes from 0 to −1. (0/−1) lies 0.12 eV above the valence-band top and 2.25 eV below the conduction-band bottom. No positive state was found to be stable in the gap (though the crossing (+1/0) lies only 0.04 eV inside the valence band).", "Counting from the valence-band top, the study from r²SCAN's energies, in HSE06's gap of 2.3 eV, has (+1/0) at 0.20 eV; (0/−1) at 0.70 eV; (−1/−2) at 1.75 eV.", "At a charge of −1, with two unpaired electrons and 93% of the atoms' spin on one Ni, it has 4 P at 2.43 Å, where Al had 4 P at 2.39 Å. At a charge of 0, with three unpaired electrons and 63% of the atoms' spin on one Ni, it has 4 P at 2.42 Å, where Al had 4 P at 2.39 Å.", "The defect's own relaxation in DD-RSH-CAM gained 2.06 eV at +3, 0.88 eV at +2, 0.70 eV at +1, 0.45 eV at 0, 0.22 eV at −1, 0.24 eV at −2 and 0.01 eV at −3.", "Where Ni has a partly filled d or f shell, its levels are less sure, since its starting structures and spins come from semilocal functionals, and a hybrid too can misplace such a shell."]}, "run_times": ["HSE06 single point, with a search for lower states, in our DFT code, 2 runs (48 atoms): 249 to 715 s each on 8 vCPUs (Intel Xeon).", "HSE06 relaxation, with a search for lower states, in our DFT code, 12 runs (48 atoms): 144 to 1,086 s each on 8 vCPUs (AMD EPYC, Intel Xeon).", "HSE06 band edges of the host in our DFT code, 2 runs (4 atoms): 5 to 6 s each on 16 vCPUs (AMD EPYC).", "HSE06 relaxation of the host's own cell in our DFT code (4 atoms): 10 s on 8 vCPUs (Intel Xeon).", "DD-RSH-CAM single point, with a search for lower states, in our DFT code (48 atoms): 265 s on 8 vCPUs (Intel Xeon).", "DD-RSH-CAM relaxation, with a search for lower states, in our DFT code, 13 runs (48 atoms): 183 to 5,192 s each on 8 vCPUs (AMD EPYC, Intel Xeon).", "DD-RSH-CAM band edges of the host in our DFT code, 2 runs (4 atoms): 6 to 7 s each on 16 vCPUs (AMD EPYC).", "DD-RSH-CAM relaxation of the host's own cell in our DFT code (4 atoms): 28 s on 8 vCPUs (Intel Xeon).", "HSE06 single point of a reference in our DFT code, 2 runs (1 atoms): 7 to 94 s each on 8 vCPUs (AMD EPYC).", "r²SCAN single point, with a search for lower states, in our DFT code, 5 runs (48 atoms): 30 to 159 s each on 8 vCPUs (AMD EPYC, Intel Xeon).", "r²SCAN single point of a reference in our DFT code, 2 runs (1 atoms): 4 s each on 8 vCPUs (AMD EPYC)."]}